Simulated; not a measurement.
{"formula": "Cs2PaF7", "space_group": "C2/c", "property": "infrared spectrum", "method": {"name": "r²SCAN, from the harmonic vibrations at Γ and the Born charges", "program": "dft", "known_error": "In our tests of r²SCAN on 200 measured infrared and Raman lines of 41 crystals, half of the frequencies were within 1.6% and nine in ten within 7%, soft ones worst, but no intensity was compared with a measurement."}, "notes": ["By symmetry, the optical modes are 14Ag + 16Bg, seen in Raman spectra alone; and 13Au + 14Bu, seen in infrared spectra alone.", "Only a few kinds of bond are examined in naming a mode's motion, so it may also stretch others.", "The lines are at their harmonic, transverse frequencies. Stability away from Γ wasn't calculated. Intensities are areas, averaged over directions and for a mole of the formula as it's written. A relative one has the largest as 100, and is null where symmetry forbids the line. Brackets give the direction of the field that is absorbed. Only the main shares of the kinetic energy are given.", "The values leave out spin–orbit coupling.", "The remaining notes are on the crystal's structure and ground state.", "Few compounds of Pa have been made, so a missing competing phase is likelier than usual.", "Where empty 5f levels set the gap, that in r²SCAN can be far narrower than a hybrid functional's, and we haven't tested it against measurement.", "With spin–orbit coupling a gap in r²SCAN is usually too narrow, so it needn't be nearer the real one than the gap without."], "values": {"infrared_active_lines": 27, "strongest_line_cm-1": 410, "its_intensity_km_per_mol": 698, "total_intensity_km_per_mol": 2689, "highest_polar_longitudinal_frequency_cm-1": 539, "lines": [{"frequency_cm-1": 42, "symmetry": "Bg", "relative_intensity": null, "raman_active": true, "kinetic_energy": "Cs 51%, F 49%"}, {"frequency_cm-1": 44, "symmetry": "Ag", "relative_intensity": null, "raman_active": true, "kinetic_energy": "Cs 99%"}, {"frequency_cm-1": 49, "symmetry": "Bg", "relative_intensity": null, "raman_active": true, "kinetic_energy": "Pa 41%, Cs 32%, F 27%"}, {"frequency_cm-1": 52, "symmetry": "Au (∥ b)", "relative_intensity": 0, "raman_active": false, "kinetic_energy": "Cs 97%"}, {"frequency_cm-1": 53, "symmetry": "Bu (⊥ b)", "relative_intensity": 6, "raman_active": false, "kinetic_energy": "F 44%, Cs 42%"}, {"frequency_cm-1": 56, "symmetry": "Bu (⊥ b)", "relative_intensity": 0, "raman_active": false, "kinetic_energy": "Cs 63%, Pa 32%"}, {"frequency_cm-1": 58, "symmetry": "Ag", "relative_intensity": null, "raman_active": true, "kinetic_energy": "Cs 98%"}, {"frequency_cm-1": 64, "symmetry": "Bg", "relative_intensity": null, "raman_active": true, "kinetic_energy": "Cs 84%"}, {"frequency_cm-1": 66, "symmetry": "Ag", "relative_intensity": null, "raman_active": true, "kinetic_energy": "Cs 50%, Pa 32%, F 17%"}, {"frequency_cm-1": 72, "symmetry": "Au (∥ b)", "relative_intensity": 2, "raman_active": false, "kinetic_energy": "Cs 85%"}, {"frequency_cm-1": 75, "symmetry": "Bu (⊥ b)", "relative_intensity": 6, "raman_active": false, "kinetic_energy": "Cs 84%"}, {"frequency_cm-1": 78, "symmetry": "Ag", "relative_intensity": null, "raman_active": true, "kinetic_energy": "Cs 49%, Pa 31%, F 19%"}, {"frequency_cm-1": 80, "symmetry": "Bg", "relative_intensity": null, "raman_active": true, "kinetic_energy": "Cs 70%, F 25%"}, {"frequency_cm-1": 83, "symmetry": "Au (∥ b)", "relative_intensity": 5, "raman_active": false, "kinetic_energy": "Cs 61%, F 26%"}, {"frequency_cm-1": 92, "symmetry": "Bg", "relative_intensity": null, "raman_active": true, "kinetic_energy": "F 51%, Cs 27%, Pa 21%"}, {"frequency_cm-1": 97, "symmetry": "Bu (⊥ b)", "relative_intensity": 29, "raman_active": false, "kinetic_energy": "F 84%"}, {"frequency_cm-1": 102, "symmetry": "Bg", "relative_intensity": null, "raman_active": true, "kinetic_energy": "F 51%, Cs 29%, Pa 20%"}, {"frequency_cm-1": 107, "symmetry": "Au (∥ b)", "relative_intensity": 2, "raman_active": false, "kinetic_energy": "F 82%"}, {"frequency_cm-1": 117, "symmetry": "Bu (⊥ b)", "relative_intensity": 14, "raman_active": false, "kinetic_energy": "F 88%"}, {"frequency_cm-1": 119, "symmetry": "Bu (⊥ b)", "relative_intensity": 20, "raman_active": false, "kinetic_energy": "F 77%"}, {"frequency_cm-1": 122, "symmetry": "Bg", "relative_intensity": null, "raman_active": true, "kinetic_energy": "F 66%, Pa 28%"}, {"frequency_cm-1": 147, "symmetry": "Ag", "relative_intensity": null, "raman_active": true, "kinetic_energy": "F 87%"}, {"frequency_cm-1": 163, "symmetry": "Bu (⊥ b)", "relative_intensity": 5, "raman_active": false, "kinetic_energy": "F 97%"}, {"frequency_cm-1": 163, "symmetry": "Bg", "relative_intensity": null, "raman_active": true, "kinetic_energy": "F 93%"}, {"frequency_cm-1": 166, "symmetry": "Ag", "relative_intensity": null, "raman_active": true, "kinetic_energy": "F 100%"}, {"frequency_cm-1": 170, "symmetry": "Ag", "relative_intensity": null, "raman_active": true, "kinetic_energy": "F 97%"}, {"frequency_cm-1": 174, "symmetry": "Au (∥ b)", "relative_intensity": 0, "raman_active": false, "kinetic_energy": "F 99%"}, {"frequency_cm-1": 185, "symmetry": "Bg", "relative_intensity": null, "raman_active": true, "kinetic_energy": "F 79%, Pa 20%"}, {"frequency_cm-1": 189, "symmetry": "Au (∥ b)", "relative_intensity": 3, "raman_active": false, "kinetic_energy": "F 92%"}, {"frequency_cm-1": 198, "symmetry": "Ag", "relative_intensity": null, "raman_active": true, "kinetic_energy": "F 93%"}, {"frequency_cm-1": 201, "symmetry": "Bu (⊥ b)", "relative_intensity": 11, "raman_active": false, "kinetic_energy": "F 92%"}, {"frequency_cm-1": 223, "symmetry": "Au (∥ b)", "relative_intensity": 12, "raman_active": false, "kinetic_energy": "F 90%", "motion": "stretches Pa–F"}, {"frequency_cm-1": 228, "symmetry": "Bg", "relative_intensity": null, "raman_active": true, "kinetic_energy": "F 82%, Pa 18%"}, {"frequency_cm-1": 230, "symmetry": "Bu (⊥ b)", "relative_intensity": 9, "raman_active": false, "kinetic_energy": "F 84%, Pa 15%"}, {"frequency_cm-1": 242, "symmetry": "Bg", "relative_intensity": null, "raman_active": true, "kinetic_energy": "F 98%"}, {"frequency_cm-1": 245, "symmetry": "Au (∥ b)", "relative_intensity": 4, "raman_active": false, "kinetic_energy": "F 98%"}, {"frequency_cm-1": 258, "symmetry": "Ag", "relative_intensity": null, "raman_active": true, "kinetic_energy": "F 99%"}, {"frequency_cm-1": 270, "symmetry": "Au (∥ b)", "relative_intensity": 0, "raman_active": false, "kinetic_energy": "F 98%"}, {"frequency_cm-1": 278, "symmetry": "Bu (⊥ b)", "relative_intensity": 0, "raman_active": false, "kinetic_energy": "F 99%"}, {"frequency_cm-1": 290, "symmetry": "Bu (⊥ b)", "relative_intensity": 3, "raman_active": false, "kinetic_energy": "F 99%"}, {"frequency_cm-1": 292, "symmetry": "Bg", "relative_intensity": null, "raman_active": true, "kinetic_energy": "F 98%"}, {"frequency_cm-1": 313, "symmetry": "Ag", "relative_intensity": null, "raman_active": true, "kinetic_energy": "F 98%", "motion": "stretches Pa–F"}, {"frequency_cm-1": 334, "symmetry": "Bg", "relative_intensity": null, "raman_active": true, "kinetic_energy": "F 95%", "motion": "stretches Pa–F"}, {"frequency_cm-1": 337, "symmetry": "Au (∥ b)", "relative_intensity": 6, "raman_active": false, "kinetic_energy": "F 100%", "motion": "stretches Pa–F"}, {"frequency_cm-1": 344, "symmetry": "Bu (⊥ b)", "relative_intensity": 51, "raman_active": false, "kinetic_energy": "F 97%", "motion": "stretches Pa–F"}, {"frequency_cm-1": 354, "symmetry": "Ag", "relative_intensity": null, "raman_active": true, "kinetic_energy": "F 98%", "motion": "stretches Pa–F"}, {"frequency_cm-1": 361, "symmetry": "Au (∥ b)", "relative_intensity": 12, "raman_active": false, "kinetic_energy": "F 96%", "motion": "stretches Pa–F"}, {"frequency_cm-1": 373, "symmetry": "Bg", "relative_intensity": null, "raman_active": true, "kinetic_energy": "F 99%", "motion": "stretches Pa–F"}, {"frequency_cm-1": 377, "symmetry": "Bu (⊥ b)", "relative_intensity": 6, "raman_active": false, "kinetic_energy": "F 99%", "motion": "stretches Pa–F"}, {"frequency_cm-1": 379, "symmetry": "Ag", "relative_intensity": null, "raman_active": true, "kinetic_energy": "F 99%", "motion": "stretches Pa–F"}, {"frequency_cm-1": 390, "symmetry": "Bg", "relative_intensity": null, "raman_active": true, "kinetic_energy": "F 91%", "motion": "stretches Pa–F"}, {"frequency_cm-1": 394, "symmetry": "Au (∥ b)", "relative_intensity": 77, "raman_active": false, "kinetic_energy": "F 86%", "motion": "stretches Pa–F"}, {"frequency_cm-1": 394, "symmetry": "Ag", "relative_intensity": null, "raman_active": true, "kinetic_energy": "F 90%", "motion": "stretches Pa–F"}, {"frequency_cm-1": 410, "symmetry": "Bu (⊥ b)", "relative_intensity": 100, "raman_active": false, "kinetic_energy": "F 82%, Pa 18%", "motion": "stretches Pa–F"}, {"frequency_cm-1": 426, "symmetry": "Bg", "relative_intensity": null, "raman_active": true, "kinetic_energy": "F 86%", "motion": "stretches Pa–F"}, {"frequency_cm-1": 526, "symmetry": "Ag", "relative_intensity": null, "raman_active": true, "kinetic_energy": "F 100%", "motion": "stretches Pa–F"}, {"frequency_cm-1": 539, "symmetry": "Au (∥ b)", "relative_intensity": 0, "raman_active": false, "kinetic_energy": "F 100%", "motion": "stretches Pa–F"}]}, "structure": {"cell": {"a": 14.459, "b": 7.305, "c": 8.3, "beta": 122.63}, "sites": [["Cs", "8f", 0.1703, 0.0122, 0.1197], ["Pa", "4e", 0, 0.4693, 0.25], ["F", "4e", 0, 0.1653, 0.25], ["F", "8f", 0.0688, 0.3778, 0.0752], ["F", "8f", 0.1052, 0.3002, 0.7882], ["F", "8f", 0.1626, 0.38, 0.4725]], "relaxed_in": "r²SCAN", "starting_structure": "a measured one from the Crystallography Open Database"}, "ground_state": {"method": "r²SCAN", "program": "dft", "energy_above_hull_meV_per_atom": 0, "magnetic_order": "none"}, "notes_on_the_results": {"notes": ["The Born charges, as means over directions and each element's atoms, are 1.41 for Cs, 5.93 for Pa and −1.25 for F. A line's dipole needn't follow from the mean Born charges, since their principal values run from −2.24 to −0.59 for F."]}, "run_times": {"this_property": ["r²SCAN DFPT Γ-point phonons, permittivity and Born charges with their ground state (20 atoms, 30 k-points): 10 min on 16 vCPUs (AMD EPYC)."]}}